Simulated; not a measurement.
{"formula": "Rb5SbO4Cl2", "space_group": "Amm2", "property": "Bader charges", "method": {"name": "r²SCAN+rVV10, with Bader's analysis of the density", "program": "our DFT code", "known_error": "In our tests on over 100 crystals, our DFT code's and VASP's mean charges of an element differed by 0.01 e in the median, and by about 0.3 e at most, in perchlorates, where our DFT code's match a calculation with all the electrons."}, "notes": ["A Bader charge is not an oxidation state: in a salt it's usually smaller, and in an alloy it also counts how the atoms share the space.", "Our own script averages the atoms' charges, and gives any maximum of the density on a bond between two like atoms of a non-metal or metalloid to those atoms.", "The values leave out spin–orbit coupling.", "The remaining notes are on the crystal's structure and ground state.", "The gap in r²SCAN+rVV10 is typically 20 to 30% too narrow, by our tests."], "values": {"mean_charges_e": {"Rb": 0.85, "Sb": 2.73, "O": -1.32, "Cl": -0.84}, "mean_basin_volumes_Å3": {"Rb": 27.1, "Sb": 14.2, "O": 20.7, "Cl": 35.1}}, "structure": {"cell": {"a": 8.717, "b": 10.41, "c": 6.778}, "sites": [["Rb", "2a", 0, 0, 0], ["Rb", "8f", 0.2922, 0.1786, 0.3806], ["Sb", "2b", 0.5, 0, 0.887], ["O", "4c", 0.326, 0, 0.0539], ["O", "4e", 0.5, 0.1453, 0.7187], ["Cl", "4d", 0, 0.1955, 0.6488]], "relaxed_in": "r²SCAN+rVV10", "starting_structure": "a calculated one from the Alexandria database"}, "ground_state": {"method": "r²SCAN+rVV10", "program": "our DFT code", "energy_above_hull_meV_per_atom": 48, "magnetic_order": "none"}, "run_times": {"this_property": ["Our DFT code, r²SCAN+rVV10 single point with Bader charges (12 atoms, 144 k-points): 44 s on 4 vCPUs (Intel Xeon)."]}}